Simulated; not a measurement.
{"formula": "ZnNi2SbO6", "space_group": "R3", "property": "relaxed structure and formation energy", "method": {"name": "r²SCAN+U (U = 2.4 eV on Ni)", "program": "dft", "known_error": "On oxides and halides with a U in our tests, it missed measured formation enthalpies by 0.03 eV per atom and volumes by 1% on average. Its competing phases and elements may have used one too. Put on one zero, their energies agreed within 0.13 meV per atom in nine of ten, but about one magnetic run in fifty ended in another state."}, "notes": ["A learned potential took the relaxation's first steps, and DFT finished it. No distortion of lower symmetry was looked for, except any that an order of spins or orbitals brings, so the crystal may be unstable against one.", "The values with spin–orbit coupling rest on a further run, with no atom moved and the spins started along c. All the others leave it out.", "The hull is built from a list of measured and predicted phases of these elements, in the same method. Most of those were relaxed by a learned potential and then loosely by DFT, which in a few left the potential's cell as it was.", "The energies of the metals with a U, and of O₂, F₂ and Cl₂, each have a shift that is fitted to measured formation enthalpies.", "A label such as Ni1 counts that element's sites, in the structure's order.", "The formation energy is relative to hcp Zn, Ni's fitted energy, rhombohedral Sb and O₂'s fitted energy.", "Our list of phases has no other structure of this formula, so none was compared.", "r²SCAN+U can choose the wrong magnetic order, or give one to a crystal that really has none."], "caution": "Some of these results are doubtful; see the notes after them.", "values": {"formation_energy_eV_per_atom": -1.406, "energy_above_hull_meV_per_atom": 63, "band_gap_eV": 0.0, "states_at_fermi_level_per_eV_per_atom": 0.03, "unenhanced_sommerfeld_coefficient_mJ_per_K2_per_mol_of_atoms": 0.07, "density_g_per_cm3": 6.4, "volume_Å3_per_atom": 10.39, "magnetic_order": "ferromagnetic", "kind_of_order_is_decided_in_this_method": false, "net_moment_μB_per_formula_unit": 3.0, "formation_energy_with_spin_orbit_eV_per_atom": -1.402, "band_gap_with_spin_orbit_eV": 0.0, "states_at_fermi_level_with_spin_orbit_per_eV_per_atom": 0.03, "dimensions_of_bonding": 3, "is_polar": true, "nearest_neighbours_Å": {"Ni–O": 1.97, "Sb–O": 1.97, "Zn–O": 2.0}, "neighbours": {"Zn": "6 O (3 at 2.00 and 3 at 2.27 Å) [ZnO₆ octahedron, uneven bonds, angles 73 to 107°]", "Ni1": "6 O (3 at 1.97 and 3 at 2.00 Å) [NiO₆ octahedron, angles 84 to 98°]", "Ni2": "6 O (3 at 2.02 and 3 at 2.13 Å) [NiO₆ octahedron, angles 77 to 101°]", "Sb": "6 O (3 at 1.97 and 3 at 2.03 Å) [SbO₆ octahedron, angles 82 to 101°]", "O1": "1 Sb at 1.97 Å, 2 Ni at 2.00 and 2.02 Å and 1 Zn at 2.27 Å", "O2": "2 Ni at 1.97 and 2.13 Å, 1 Zn at 2.00 Å and 1 Sb at 2.03 Å"}, "shortest_distances_of_other_pairs_Å": {"Ni–Sb": 2.8, "Zn–Ni": 2.9, "Zn–Sb": 3.59, "Ni–Ni": 3.65}, "lowest_mixture_of_other_formulas": [{"formula": "Zn2Ni3SbO8", "space_group": "R-3m", "share_of_atoms": 0.7, "formation_energy_eV_per_atom": -1.489, "structure_is_from": "our own calculations"}, {"formula": "NiSb2O6", "space_group": "P4_2/mnm", "share_of_atoms": 0.225, "formation_energy_eV_per_atom": -1.619, "structure_is_from": "the Materials Project"}, {"formula": "Ni7O8", "space_group": "Fm-3m", "share_of_atoms": 0.054, "formation_energy_eV_per_atom": -1.166, "structure_is_from": "our own calculations"}, {"formula": "O2", "share_of_atoms": 0.021}], "energy_above_that_mixture_meV_per_atom": 63}, "structure": {"cell": {"a": 5.093, "c": 13.876}, "sites": [["Zn", "3a", 0, 0, 0], ["Ni", "3a", 0, 0, 0.2093], ["Ni", "3a", 0, 0, 0.7196], ["Sb", "3a", 0, 0, 0.5176], ["O", "9b", 0.0059, 0.3089, 0.1194], ["O", "9b", 0.0427, 0.6869, 0.2799]], "relaxed_in": "r²SCAN+U (U = 2.4 eV on Ni)", "before_relaxation": {"source": "a calculated one from the Alexandria database", "space_group": "R3", "cell": {"a": 5.168, "c": 13.988}, "sites": [["Zn", "3a", 0, 0, 0], ["Ni", "3a", 0, 0, 0.2105], ["Ni", "3a", 0, 0, 0.7175], ["Sb", "3a", 0, 0, 0.5157], ["O", "9b", 0.003, 0.3101, 0.1182], ["O", "9b", 0.0459, 0.6838, 0.2805]]}}, "notes_on_the_results": {"notes": ["The states at the Fermi level are averaged over about 0.1 eV. Its bands overlap so little that this average may be what gives it most of them, so they and the Sommerfeld coefficient are only rough.", "Through its 6 O, Zn shares a face with 1 Ni, edges with 3 Ni, and corners with 3 Ni and 6 Sb. Through its 6 O, Ni1 shares a face with 1 Zn, edges with 3 Sb, and corners with 3 Zn and 6 Ni (Ni–O–Ni 131 to 138°). Through its 6 O, Ni2 shares a face with 1 Sb, edges with 3 Zn, and corners with 6 Ni (Ni–O–Ni 131 to 138°) and 3 Sb. Through its 6 O, Sb shares a face with 1 Ni, edges with 3 Ni, and corners with 6 Zn and 3 Ni.", "The relaxed crystal is itself among the listed phases, one from Alexandria.", "The magnetic order is undecided, since the lowest states are too close to rank with confidence.", "A distortion to a lower symmetry strains the crystal by up to 2.3% and shifts atoms by up to 0.07 Å, which is averaged out in the structure that is given. Before that averaging, Ni1 has 6 O at 1.93 to 2.10 Å; Ni2 has 6 O at 2.00 to 2.15 Å.", "Occupations of the d shells' natural orbitals, out of 1 for each spin, with U = 2.4 eV on Ni: Ni1, majority 1.00 × 3, 0.99, 0.70 and minority 1.00 × 3, 0.28, 0.21; Ni2, majority 1.00 × 2, 0.99, 0.98, 0.97 and minority 1.00, 0.99 × 2, 0.15, 0.14.", "The electrons with a U may settle in several states, and this is the lowest that a search found in this cell.", "It has no gap, as the valence and conduction bands overlap, by at least 0.03 eV.", "With spin–orbit coupling it has no gap, as the valence and conduction bands, of both spins together, overlap by at least 0.03 eV. Without it there is none, as they overlap by at least 0.03 eV. The two overlaps come from different k-points, so a change in them needn't all be the coupling's.", "The crystal comes out as a metal with its U, which suits insulators: a U favours moments, and an order of charges or orbitals that would open a gap can be missed."]}, "run_times": {"relaxation_and_ground_state": ["The learned potential PET-OMat, first guess at the structure, which DFT may not use (10 atoms): 8 s on 4 vCPUs (AMD EPYC).", "r²SCAN+U single point, 12 runs: from 6 s (10 atoms, 98 k-points, spin-polarised) to 46 s (10 atoms, 10×10×10 k-mesh, spin-polarised) on 4 vCPUs, summing to 4.3 min.", "r²SCAN+U single point, 14 runs (spin-polarised): from 12 s (10 atoms, 8×8×8 k-mesh, light settings) to 2.0 min (20 atoms, 420 k-points) on 16 vCPUs (AMD EPYC), summing to 9.4 min.", "r²SCAN+U search for the lowest filling of the orbitals, 3 runs (spin-polarised, light settings): from 25 s (10 atoms, 3×3×3 k-mesh) to 43 s (20 atoms, 18 k-points) on 4 vCPUs, summing to 99 s.", "r²SCAN+U relaxation (10 atoms, 432 k-points, spin-polarised, 6 steps): 75 s on 4 vCPUs (Intel Xeon Platinum 8488C).", "r²SCAN+U relaxation, 6 runs (spin-polarised): from 23 s (10 atoms, 432 k-points, 6 steps) to 3.1 min (20 atoms, 192 k-points, 13 steps) on 16 vCPUs (AMD EPYC), summing to 9.2 min.", "r²SCAN+U single point with band energies, 5 runs (10 atoms, 900 k-points, spin-polarised): from 45 s (bands at 15 k-points) to 80 s (bands at 532 k-points) on 16 vCPUs (AMD EPYC), summing to 4.7 min.", "r²SCAN+U single point with density of states (10 atoms, 210 k-points, 1,680-point k-mesh for the density of states, spin-polarised): 81 s on 16 vCPUs (AMD EPYC).", "r²SCAN+U+SOC single point with density of states (10 atoms, 210 k-points, 1,680-point k-mesh for the density of states): 11 min on 16 vCPUs (AMD EPYC).", "r²SCAN+U+SOC single point with band energies (10 atoms, 210 k-points, bands at 20 k-points): 2.7 min on 16 vCPUs (AMD EPYC).", "Together these used 11 vCPU-hours."]}}